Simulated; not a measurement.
{"formula": "NbSe3", "space_group": "P2_1/m", "property": "Bader charges", "method": {"name": "r²SCAN+rVV10, with Bader's analysis of the density", "program": "our DFT code", "known_error": "In our tests on over 100 crystals, our DFT code's and VASP's mean charges of an element differed by 0.01 e in the median, and by about 0.3 e at most, in perchlorates, where our DFT code's match a calculation with all the electrons."}, "notes": ["Sites are numbered by element in the order of the structure's list, and are given only where an element's atoms differ by 0.05 e or more.", "A Bader charge is not an oxidation state: in a salt it's usually smaller, and in an alloy it also counts how the atoms share the space.", "Our own script averages the atoms' charges, and gives any maximum of the density on a bond between two like atoms of a non-metal or metalloid to those atoms.", "Electrons between the atoms, as in an electride, count as an atom's unless the density has a maximum there.", "The remaining notes are on the crystal's structure and ground state.", "A crystal with this formula and space group has been made, but this one began from another, predicted structure, and needn't have the same arrangement of atoms."], "values": {"mean_charges_e": {"Nb": 1.67, "Se": -0.56}, "charges_of_unlike_sites_e": {"Se1": -0.43, "Se2": -0.44, "Se3": -0.79}, "mean_basin_volumes_Å3": {"Nb": 13.0, "Se": 24.1}}, "structure": {"cell": {"a": 5.295, "b": 3.477, "c": 9.373, "beta": 97.99}, "sites": [["Nb", "2e", 0.2095, 0.25, 0.3335], ["Se", "2e", 0.0734, 0.25, 0.8299], ["Se", "2e", 0.5891, 0.25, 0.8311], ["Se", "2e", 0.738, 0.25, 0.4514]], "relaxed_in": "r²SCAN+rVV10", "starting_structure": "a calculated one from the Alexandria database"}, "ground_state": {"method": "r²SCAN+rVV10", "program": "our DFT code", "energy_above_hull_meV_per_atom": 29, "magnetic_order": "none"}, "notes_on_the_results": {"notes": ["The remaining notes are on the crystal's structure and ground state.", "The crystal lies 29 meV per atom above another structure of this formula, a measured one (COD 1009037) in space group P2_1/m too but with its atoms arranged differently."]}, "run_times": {"this_property": ["Our DFT code, r²SCAN+rVV10 single point with Bader charges (8 atoms, 504 k-points): 15 s on 16 vCPUs (AMD EPYC)."]}}